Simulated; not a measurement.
{"formula": "ZnMoN2", "space_group": "P6_3mc", "property": "surface energy and work function", "of": {"face": "(0 0 0 1)", "terminations": ["N, with Mo at 1.33 Å beneath it as cut", "Zn, with N at 1.88 Å beneath it as cut"]}, "method": {"name": "r²SCAN on a slab", "program": "dft", "known_error": "In our r²SCAN tests, work functions were 0.2 eV too low on average and up to 0.7 (37 faces of 16 crystals), and five elements' mean surface energies within 21% of measurement; compounds' are untested."}, "notes": ["The surface stress is rough: in our test on one face of a metal, it went from 0.8 to 1.9 N/m with the mesh and the thickness.", "The cut breaks 40.8 Zn–N (2.12 Å) and 13.6 Zn–Mo (2.62 Å) bonds per nm², for the two new faces together.", "The slab's two sides differ, so its energy and stress are their means, and any pair of numbers is in the order of the terminations.", "The slab is bare and stoichiometric. A learned potential (PET-OMat) chose its cut and starting positions, from which r²SCAN relaxed it, with its middle held. A reconstruction may have been missed, and no other thickness was tried."], "caution": "The crystal's structure or ground state is in some doubt; see the notes after the results.", "structure": {"cell": {"a": 2.915, "c": 11.409}, "sites": [["Zn", "2b", "1/3", "2/3", 0], ["Mo", "2b", "1/3", "2/3", 0.2294], ["N", "2b", "1/3", "2/3", 0.6125], ["N", "2b", "1/3", "2/3", 0.8355]], "relaxed_in": "r²SCAN", "starting_structure": "a calculated one from the Materials Project", "slab": {"atoms": 8, "thickness_A": 11.4, "surface_cell": {"a": 2.92, "b": 2.92, "gamma": 120.0}}}, "values": {"mean_surface_energy_J_per_m2": 2.19, "work_function_eV": [6.8, 4.84], "mean_tensile_surface_stress_averaged_over_directions_N_per_m": 0.1, "outer_atoms_move_out_from_slab_middle_A": [{"N": -0.22}, {"Zn": 0.06}]}, "ground_state": {"method": "r²SCAN", "program": "dft", "energy_above_hull_meV_per_atom": 8, "magnetic_order": "none"}, "notes_on_the_results": {"notes": ["Another cut of this face gives 2.26 J/m², as the mean of its two sides.", "The remaining notes are on the crystal's structure and ground state.", "In r²SCAN, a gap as narrow as this crystal's is often half the real one, or less."]}, "run_times": {"this_property": ["The learned potential PET-OMat, first guess at the structure, which DFT may not use (8 atoms): 9 s on 4 vCPUs (AMD EPYC).", "The learned potential PET-OMat, screening and relaxations of candidate slabs, 3 runs (at most 128 atoms): from 74 s (1 face) to 9.7 min (14 faces) on 16 vCPUs (AMD EPYC), summing to 13 min.", "r²SCAN relaxation in a fixed cell, 2 runs (8 atoms, 169 k-points, cell with vacuum): 14 s (5 steps) and 14 s (4 steps) on 4 vCPUs (AMD EPYC).", "r²SCAN relaxation in a fixed cell, 3 runs (40 atoms, 52 k-points, cell with vacuum, 6 steps): 58 s to 2.8 min each on 16 vCPUs (AMD EPYC), summing to 5.4 min.", "r²SCAN single point, 5 runs (8 atoms): from 14 s (361 k-points, cell with vacuum) to 89 s (2,565 k-points) on 4 vCPUs (AMD EPYC), summing to 3.1 min.", "r²SCAN single point, 3 runs (40 atoms, 95 k-points, cell with vacuum): 65 to 91 s each on 16 vCPUs (AMD EPYC), summing to 4.0 min.", "Together these used 6.2 vCPU-hours.", "These runs were for 5 cuts of its faces together."]}}